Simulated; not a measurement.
{"formula": "SiC", "crystal": "3C-SiC", "space_group": "F-43m", "property": "how much a point defect lowers the lattice thermal conductivity", "of": {"defect": "La on Si's site", "site": "4a (0, 0, 0)", "charge": 0, "unpaired_electrons": 1, "guest's_distance_from_that_site_in_r²SCAN_Å": 0.19, "masses_amu": {"La": 138.9, "Si": 28.1}, "1e20_per_cm3_as_percent_of_the_atoms": 0.1}, "series": ["Defects on Si's site in 3C-SiC, at a charge of 0, as scatterers of heat", "La on Si's site in 3C-SiC, at each charge, as a scatterer of heat", "La on Si's site in different crystals, at a charge of 0, as a scatterer of heat"], "method": {"programs": "VASP 6.6.1 for the forces, phono3py 4.13 for three-phonon scattering and the Boltzmann equation, FourPhonon 1.3 for four-phonon scattering, and our own scripts for the sum over the three lowest branches, isotope scattering (by Tamura's formula), relaxations, force constants and T-matrix", "steps": ["The defect's spin and starting structure were taken from a separate search of ours in VASP, among several structures. By that search's energies in r²SCAN, set against HSE06's band edges, this is its stable charge for Fermi levels from 0.92 to 1.52 eV above the valence-band top, in a gap of 2.23 eV.", "It was relaxed in r²SCAN in supercells of 64 and 216 sites, and from r²SCAN's structure in HSE06 and in PBEsol in 64, each at that method's own lattice constants, with its spin held. Since one k-point can distort a defect in the small supercell, r²SCAN relaxed it there with 4 symmetric ones, and the force that one alone then leaves was taken out of the other two methods' relaxations. Its distances and stretching constants are given for the large supercell in r²SCAN, and for the small one in the other two. ", "In each of those, force constants were calculated for the guest and its first neighbours, and for any far-moved or spin-bearing atoms and their neighbours, by moves of ±0.02 Å, with symmetry used for equivalent atoms. In r²SCAN's small supercell that was done for the nearest 17 atoms, out to about the second neighbours, and every method takes the outer ones' part from there. HSE06 and PBEsol take the change from the small supercell to the large one from r²SCAN. Further out, to about 8 Å, the change in the force constants comes from the defect's strain and the pure crystal's third-order constants.", "Each phonon's rate of scattering is the T-matrix's, which holds to all orders for one defect in an endless crystal (after Mingo and others, 2010). It's averaged over the defect's orientations, multiplied by the concentration, and added to the phonon's other rates. A rate that is given for a frequency is a weighted mean over the phonons within about 12% of it, each scaled to it as the fourth power (or within about 20% and as the square, for the pure crystal's). So near a sharp resonance it can be far from the rate at that very frequency. Mass and bonds interfere, so their separate parts don't add up to the whole. A resonance here is a frequency at which one scattering channel's phase shift rises through an odd multiple of π/2, where that channel scatters as strongly as it can. It may be sharp or very broad, and is counted only if the shift goes on by at least 0.1π before it falls back. The shifts are found with the crystal's spectrum smoothed over about 0.2% of its highest frequency, so a resonance that needs a sharper feature of that spectrum, such as a flat band's edge, isn't counted. In 200 tests on coarser grids of frequencies and wavevectors, 96% gave the same result within 3%. In the others the lowest resonance moved by up to 60%, or was found on only one grid.", "The pure crystal was relaxed in each method, at 0 K and with no thermal expansion. HSE06's was relaxed in r²SCAN with the hybrid's change in the forces and stress added, as found in a supercell of 64 atoms.", "Its harmonic force constants come from moving each atom by ±0.02 Å, in r²SCAN in a supercell of 216 atoms. HSE06's and PBEsol's are those, plus the method's own difference from r²SCAN in 64 atoms. Each supercell has one k-point, away from Γ, and a cutoff of 420 eV. The dipoles' long-range part has VASP's Born charges in PBEsol, and the electronic permittivity in r²SCAN from our DFT code. It's multiplied by 1.02 in HSE06 and 0.92 in PBEsol, as fitted to their distant force constants.", "Its third- and fourth-order constants were fitted to the forces in small, randomly shaken supercells, in r²SCAN and in PBEsol. HSE06 has no fit of its own. It takes r²SCAN's, with the third order multiplied by 1.02, the ratio of the two methods' cubic forces in one shaken supercell.", "The conductivity is the lattice's alone, with three-phonon, four-phonon and natural isotope scattering, and is a mean over directions unless one is named. Relaxation times were summed over a mesh of 29,791 wavevectors, except in the three lowest branches, which our own script summed over 6,000 distinct ones that crowd towards Γ. There the three- and four-phonon rates are interpolated, with the three-phonon ones near Γ calculated on meshes two and four times as fine. For longer waves than were calculated, both are taken to fall as the square of the frequency. What the full solution of the Boltzmann equation adds to the relaxation times' result was taken from a mesh of 9,261 wavevectors, and the tunnelling between branches was added."], "known_error": "This method missed our pass mark against measurements at 300 K. For 11 impurities that give few free carriers, r²SCAN's added thermal resistivity is typically off by a factor of 1.6, either way, where the mark was 1.5. The worst three are off by 2.5 to 3, and the conductivity itself typically by 22%. Of 21 pairs of their samples that differ clearly, 15 are in the right order. A twelfth impurity gave no result. The change in the force constants is cut off beyond the nearest atoms, in every method alike. Against r²SCAN's own forces for a frozen sound wave, on ten dopants, that put the bonds' part of the scattering off by about 10% in the middle of the acoustic band, and by a typical factor of 1.5 (2.7 at worst) at the lowest frequencies tested, either way. Against published calculations of 12 defects, r²SCAN's added resistivity is within 40% for nine. For three shallow dopants it's about two to four times smaller than theirs, which we haven't explained."}, "results": {"r²SCAN": {"mean_conductivity_at_300_K_W_per_m_K": {"pure": 477, "1e17 per cm³": 472, "1e18 per cm³": 442, "1e19 per cm³": 330, "1e20 per cm³": 137, "1e21 per cm³": 31.3}, "defects_per_cm3_that_lower_it_by": {"a tenth": 1.6e+18, "half": 3e+19}, "with_1e20_defects_per_cm3": {"fall_at_300_K_percent": 71, "added_thermal_resistivity_at_300_K_m_K_per_kW": 5.2, "conductivity_at_300_K_with_part_of_the_scattering_W_per_m_K": {"the change of mass alone": 175, "the change of the bonds alone": 171}, "other_conductivities_W_per_m_K": {"at 200 K": {"pure": 921, "with_defects": 162}, "at 400 K": {"pure": 317, "with_defects": 118}, "at 600 K": {"pure": 190, "with_defects": 91.7}, "with boundaries that limit free paths to 20 nm, at 300 K": {"pure": 37.9, "with_defects": 29.6}, "with boundaries that limit free paths to 100 nm, at 300 K": {"pure": 115, "with_defects": 63.4}, "with boundaries that limit free paths to 1000 nm, at 300 K": {"pure": 282, "with_defects": 94.1}}, "below_which_half_of_the_heat_is_carried_by_relaxation_times_at_300_K": {"frequency_THz": {"pure": 5.7}, "free_path_nm": {"pure": 470}}, "mean_scattering_rates_of_phonons_at_300_K_per_ns": {"2 THz": {"in_the_pure_crystal": 1.9}, "3 THz": {"in_the_pure_crystal": 9.2}, "4 THz": {"in_the_pure_crystal": 8.1}, "6 THz": {"by_their_mass_alone": 240, "in_the_pure_crystal": 25}, "8 THz": {"by_their_mass_alone": 74}, "12 THz": {"by_their_mass_alone": 60, "in_the_pure_crystal": 100}}}, "lowest_resonance": {"frequency_THz": 2.4}, "the_guest's_neighbours": [{"to": "1 C", "distance_Å": 2.29, "stretching_constant_eV_per_Å2": 8.0}, {"to": "3 C", "distance_Å": 2.3, "stretching_constant_eV_per_Å2": 10.0}], "Si's_neighbours_in_the_pure_crystal": [{"to": "4 C", "distance_Å": 1.89, "stretching_constant_eV_per_Å2": 10.0}], "principal_stiffnesses_against_moving_that_atom_alone_eV_per_Å2": {"La": [15.4, 15.4, 20.4], "Si in the pure crystal": [26.3, 26.3, 26.3]}}, "HSE06": {"mean_conductivity_at_300_K_W_per_m_K": {"pure": 517, "1e17 per cm³": 511, "1e18 per cm³": 479, "1e19 per cm³": 353, "1e20 per cm³": 142, "1e21 per cm³": 32.5}, "defects_per_cm3_that_lower_it_by": {"a tenth": 1.5e+18, "half": 2.8e+19}, "with_1e20_defects_per_cm3": {"fall_at_300_K_percent": 72, "added_thermal_resistivity_at_300_K_m_K_per_kW": 5.1, "conductivity_at_300_K_with_part_of_the_scattering_W_per_m_K": {"the change of mass alone": 182, "the change of the bonds alone": 178}, "other_conductivities_W_per_m_K": {"at 200 K": {"pure": 986, "with_defects": 167}, "at 400 K": {"pure": 344, "with_defects": 123}, "at 600 K": {"pure": 207, "with_defects": 97.0}, "with boundaries that limit free paths to 20 nm, at 300 K": {"pure": 39.1, "with_defects": 30.4}, "with boundaries that limit free paths to 100 nm, at 300 K": {"pure": 121, "with_defects": 65.6}, "with boundaries that limit free paths to 1000 nm, at 300 K": {"pure": 305, "with_defects": 98.0}}, "below_which_half_of_the_heat_is_carried_by_relaxation_times_at_300_K": {"frequency_THz": {"pure": 5.8}, "free_path_nm": {"pure": 510}}, "mean_scattering_rates_of_phonons_at_300_K_per_ns": {"2 THz": {"in_the_pure_crystal": 1.9}, "3 THz": {"in_the_pure_crystal": 8.5}, "4 THz": {"in_the_pure_crystal": 7.4}, "6 THz": {"by_their_mass_alone": 240}, "8 THz": {"by_their_mass_alone": 75}, "12 THz": {"in_the_pure_crystal": 91}}}, "lowest_resonance": {"frequency_THz": 2.4}, "the_guest's_neighbours": [{"to": "1 C", "distance_Å": 2.27, "stretching_constant_eV_per_Å2": 8.8}, {"to": "3 C", "distance_Å": 2.28, "stretching_constant_eV_per_Å2": 10.8}], "Si's_neighbours_in_the_pure_crystal": [{"to": "4 C", "distance_Å": 1.88, "stretching_constant_eV_per_Å2": 10.5}], "principal_stiffnesses_against_moving_that_atom_alone_eV_per_Å2": {"La": [15.8, 15.8, 21.1], "Si in the pure crystal": [27.0, 27.0, 27.0]}}, "PBEsol": {"mean_conductivity_at_300_K_W_per_m_K": {"pure": 463, "1e17 per cm³": 455, "1e18 per cm³": 422, "1e19 per cm³": 307, "1e20 per cm³": 120, "1e21 per cm³": 25.5}, "defects_per_cm3_that_lower_it_by": {"a tenth": 1.2e+18, "half": 2.5e+19}, "with_1e20_defects_per_cm3": {"fall_at_300_K_percent": 74, "added_thermal_resistivity_at_300_K_m_K_per_kW": 6.2, "conductivity_at_300_K_with_part_of_the_scattering_W_per_m_K": {"the change of mass alone": 166, "the change of the bonds alone": 141}, "other_conductivities_W_per_m_K": {"at 200 K": {"pure": 892, "with_defects": 138}, "at 400 K": {"pure": 306, "with_defects": 104}, "at 600 K": {"pure": 182, "with_defects": 82.0}, "with boundaries that limit free paths to 20 nm, at 300 K": {"pure": 37.5, "with_defects": 29.0}, "with boundaries that limit free paths to 100 nm, at 300 K": {"pure": 113, "with_defects": 61.8}, "with boundaries that limit free paths to 1000 nm, at 300 K": {"pure": 279, "with_defects": 91.8}}, "below_which_half_of_the_heat_is_carried_by_relaxation_times_at_300_K": {"frequency_THz": {"pure": 5.5}, "free_path_nm": {"pure": 510}}, "mean_scattering_rates_of_phonons_at_300_K_per_ns": {"2 THz": {"by_their_mass_alone": 1.7, "in_the_pure_crystal": 2.6}, "3 THz": {"by_their_mass_alone": 16, "in_the_pure_crystal": 8.7}, "4 THz": {"in_the_pure_crystal": 7.2}, "6 THz": {"in_the_pure_crystal": 25}, "8 THz": {"by_their_mass_alone": 70, "in_the_pure_crystal": 32}, "12 THz": {"in_the_pure_crystal": 100}}}, "lowest_resonance": {"frequency_THz": 1.7}, "the_guest's_neighbours": [{"to": "1 C", "distance_Å": 2.25, "stretching_constant_eV_per_Å2": 8.4}, {"to": "3 C", "distance_Å": 2.28, "stretching_constant_eV_per_Å2": 10.3}], "Si's_neighbours_in_the_pure_crystal": [{"to": "4 C", "distance_Å": 1.89, "stretching_constant_eV_per_Å2": 10.1}], "principal_stiffnesses_against_moving_that_atom_alone_eV_per_Å2": {"La": [14.3, 14.3, 21.7], "Si in the pure crystal": [25.2, 25.2, 25.2]}}}, "structure": {"host": {"cell_in_Å": {"r²SCAN": {"a": 4.354}, "HSE06": {"a": 4.344}, "PBEsol": {"a": 4.358}}, "sites_in_r²SCAN": [["Si", "4a", 0.0, 0.0, 0.0], ["C", "4c", 0.25, 0.25, 0.25]], "starting_structure": "a measured one from the Crystallography Open Database"}, "the_guest's_place_in_r²SCAN_as_fractions_of_the_cell": [0.975, 0.025, 0.975], "nearby_atoms_in_r²SCAN_in_Å_from_the_guest_with_x_along_a_and_y_in_the_plane_of_a_and_b": [["La", 0.0, 0.0, 0.0], ["C", -1.32, 1.32, -1.32], ["C", 1.4, 1.16, 1.4], ["C", -1.16, -1.4, 1.4], ["C", 1.4, -1.4, -1.16], ["Si", -2.17, -0.1, -2.17], ["Si", 0.1, 2.17, -2.17], ["Si", -2.17, 2.17, 0.1], ["Si", 2.34, 2.1, 0.15], ["Si", -2.1, -2.34, 0.15], ["Si", 0.15, -2.34, -2.1], ["Si", 2.34, -0.15, -2.1], ["Si", -2.1, -0.15, 2.34], ["Si", 0.15, 2.1, 2.34], ["Si", 2.33, -0.09, 2.33], ["Si", 0.09, -2.33, 2.33], ["Si", 2.33, -2.33, 0.09]]}, "notes": {"on all the methods": ["These values are for this defect alone, spread at random, with no clusters or precipitates. The higher concentrations may be far more than the crystal can dissolve.", "Scattering by the defect's spin, or by its hopping between equivalent distortions, is left out.", "Spin–orbit coupling is left out.", "In r²SCAN, the added resistivity at 1e20 per cm³ changes by 8.2% without the finest mesh of wavevectors, by relaxation times, and by 3% if the second neighbours' own force constants come from the strain alone.", "In the small supercell, one k-point leaves a force of up to 0.47 eV/Å in r²SCAN on the structure that was relaxed with several. So the defect feels its periodic images strongly there, and the other methods' differences from r²SCAN are less sure.", "The pure crystal's own force constants and scattering rates were calculated once beforehand, in 93 core-hours, which the runs below leave out."], "on r²SCAN": ["Left free, it lost some of the symmetry of r²SCAN's structure in the small supercell, but gained only 2 meV by that. The single k-point lacks that symmetry too and is the likely cause, so it was relaxed again with the symmetry held, and that is the structure used."], "on PBEsol": ["Its highest filled level lies only 0.36 eV below the lowest empty one of that spin. The force constants are sensitive to that gap, and phonons may also scatter by exciting the electrons, which is left out.", "Left free, it lost some of the symmetry of r²SCAN's structure in the small supercell, but gained only 1 meV by that. The single k-point lacks that symmetry too and is the likely cause, so it was relaxed again with the symmetry held, and that is the structure used."]}, "run_times": ["r²SCAN relaxation in VASP, 4 runs (64 to 216 atoms): 379 to 2,034 s each on 32 vCPUs (AMD EPYC, Intel Xeon).", "r²SCAN relaxation in VASP (64 atoms): 63 s on 16 vCPUs (AMD EPYC).", "r²SCAN force constants in VASP (64 atoms): 1,175 s on 16 vCPUs (Intel Xeon).", "the change in the force constants, and the supercell's stability, 4 runs: 1 to 2 s each on 4 vCPUs (AMD EPYC, Intel Xeon).", "r²SCAN force constants in VASP, 4 runs (216 atoms): 1,645 to 3,829 s each on 32 vCPUs (AMD EPYC, Intel Xeon).", "the T-matrix, and the Boltzmann equation in phono3py, 3 runs: 283 to 452 s each on 16 vCPUs (AMD EPYC, Intel Xeon).", "the scattering's phase shifts, for any resonances, 3 runs: 69 to 106 s each on 16 vCPUs (AMD EPYC, Intel Xeon).", "HSE06 relaxation in VASP (64 atoms): 533 s on 16 vCPUs (Intel Xeon).", "HSE06 single point, with the orbitals' phases, in VASP (64 atoms): 250 s on 16 vCPUs (Intel Xeon).", "HSE06 force constants in VASP, 2 runs (64 atoms): 1,133 to 2,395 s each on 16 vCPUs (AMD EPYC).", "PBEsol relaxation in VASP, 2 runs (64 atoms): 195 to 278 s each on 16 vCPUs (AMD EPYC).", "PBEsol force constants in VASP (64 atoms): 599 s on 16 vCPUs (Intel Xeon)."]}